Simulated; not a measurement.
{"formula": "Pd5ZnS", "space_group": "P4/mmm", "property": "phonon-limited electrical resistivity", "method": {"name": "Harmonic phonons and their coupling to the electrons by linear response in r²SCAN, without spin–orbit coupling, and then the Boltzmann equation, whose result our own script scales to the converged plasma energy", "program": "dft", "known_error": "In our tests it gave 0.35 to 1.6 times the measured resistivities of 37 compounds, and typically 0.85 times."}, "notes": ["The mesh of phonons stands for a supercell 12 Å wide. The electrons' smearing of 0.4 eV, with which the phonons were calculated, can hide a weak charge-density wave. For the sums over the Fermi surface, the phonons and their coupling were interpolated onto a much denser mesh.", "The resistivity that is given without an axis is the inverse of the conductivity's mean over directions, the mean free path is a mean too, and the plasma energy a root mean square.", "In our tests on 20 superconductors, λ in r²SCAN was typically 1.5 times the value inferred from experiment."], "caution": "Some of these results are doubtful; see the notes after them.", "structure": {"cell": {"a": 3.913, "c": 6.812}, "sites": [["Pd", "1a", 0, 0, 0], ["Pd", "4i", 0, 0.5, 0.2846], ["Zn", "1c", 0.5, 0.5, 0], ["S", "1b", 0, 0, 0.5]], "relaxed_in": "r²SCAN", "starting_structure": "a calculated one, made by putting other elements into a structure from the Materials Project or the Crystallography Open Database and relaxing it with the learned potential PET-OMat"}, "values": {"resistivity_300K_microohm_cm": 39, "resistivity_by_axis_300K_microohm_cm": {"a": 45, "c": 31}, "resistivity_rise_300K_percent_per_K": 0.36, "resistivity_77K_microohm_cm": 7.0, "resistivity_of_8nm_wire_along_best_of_three_axes_300K_microohm_cm": 55, "current_weighted_mean_free_path_300K_nm": 8.6, "drude_lifetime_300K_fs": 15, "electronic_thermal_conductivity_by_wiedemann_franz_300K_W_per_m_K": 19, "plasma_energy_eV": 2.9, "plasma_energy_by_axis_eV": {"a": 2.7, "c": 3.2}, "root_mean_square_fermi_speed_1e6_m_per_s": 0.38, "states_of_both_spins_at_fermi_level_per_eV_per_atom": 0.33, "electron_phonon_coupling_lambda": 0.31, "transport_electron_phonon_coupling": 0.31, "phonon_energy_below_which_half_of_the_transport_coupling_lies_meV": 12, "phonon_energy_below_which_half_of_the_resistivity_at_77K_lies_meV": 9.2}, "ground_state": {"method": "r²SCAN", "program": "dft", "energy_above_hull_meV_per_atom": 5, "magnetic_order": "none"}, "notes_on_the_results": {"notes": ["The density of states is averaged over much less than 0.1 eV, and a mean over that range differs from it.", "In μΩ cm, the resistivity is 1207 times the transport coupling, λ_tr, over the square of the plasma energy in eV, times 0.96 for how fully 300 K excites the phonons, and times 0.89 for the rest: the current favours the states that scatter least, and the bands change within kT of the Fermi level. The rise with temperature and the value at 77 K are by Ziman's formula, which at 77 K lay 10 to 80% above the full Boltzmann equation in our tests.", "The wire is a square one along c, the best of three directions at right angles, whose walls scatter every electron diffusely. Wires in other directions may differ: in our two tests on cubic metals, they gave up to 7% more in NiAl, and about twice as much in ReO₃.", "The mean free path isn't scaled to the converged plasma energy, and its convergence with the mesh for the Fermi surface wasn't checked. With an eighth of the points on the mesh for the Fermi surface, the resistivity comes out 4% lower, and changes by up to 7% along single directions, and the wire's differs by 5%. That is usually mostly the coarser mesh's own error, and no error bar. The full mesh's density of states is within 3% of the converged one. The phonons' own mesh wasn't refined. At q = (0.5, 0, 0), q = (0.5, 0, 0.5), q = (0.5, 0.5, 0) and q = (0.5, 0.5, 0.5) in the reciprocal axes of the cell that is given, where a distortion would double the primitive cell, the phonons are merely interpolated, so an instability there could be missed."]}, "run_times": {"this_property": ["r²SCAN single point, 2 runs (7 atoms): 3 s (96 k-points) and 6 s (810 k-points) on 4 vCPUs.", "r²SCAN relaxation (7 atoms, 384 k-points, 5 steps): 23 s on 4 vCPUs (AMD EPYC).", "r²SCAN DFPT electron–phonon coupling with its ground state, Boltzmann resistivity and Eliashberg equations (7 atoms, 486 k-points, 18-point q-mesh, 9,216-point fine k- and q-mesh): 53 min on 60 vCPUs (Intel Xeon).", "Together these used 53 vCPU-hours."]}}